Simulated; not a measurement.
{"formula": "LaTc4Ge2", "space_group": "Cmmm", "property": "Bader charges", "method": {"name": "r²SCAN, with Bader's analysis of the density", "program": "our DFT code", "known_error": "In our tests on over 100 crystals, our DFT code's and VASP's mean charges of an element differed by 0.01 e in the median, and by about 0.3 e at most, in perchlorates, where our DFT code's match a calculation with all the electrons."}, "notes": ["A Bader charge is not an oxidation state: in a salt it's usually smaller, and in an alloy it also counts how the atoms share the space.", "Our own script averages the atoms' charges, and gives any maximum of the density on a bond between two like atoms of a non-metal or metalloid to those atoms.", "Electrons between the atoms, as in an electride, count as an atom's unless the density has a maximum there."], "values": {"mean_charges_e": {"La": 1.55, "Tc": -0.04, "Ge": -0.69}, "mean_basin_volumes_Å3": {"La": 21.5, "Tc": 16.1, "Ge": 19.6}}, "structure": {"cell": {"a": 4.191, "b": 14.357, "c": 4.164}, "sites": [["La", "2a", 0, 0, 0], ["Tc", "4i", 0, 0.2995, 0], ["Tc", "4j", 0, 0.1989, 0.5], ["Ge", "4j", 0, 0.4086, 0.5]], "relaxed_in": "r²SCAN", "starting_structure": "a calculated one from the Open Quantum Materials Database"}, "ground_state": {"method": "r²SCAN", "program": "our DFT code", "energy_above_hull_meV_per_atom": 0, "magnetic_order": "none"}, "run_times": {"this_property": ["Our DFT code, r²SCAN single point with Bader charges (7 atoms, 672 k-points): 64 s on 4 vCPUs (Intel Xeon)."]}}